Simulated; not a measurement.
{"formula": "Cu3VSeS3", "space_group": "R3m", "property": "piezoelectric response", "method": {"name": "r²SCAN, from the Berry phases and stresses of strained cells, the Born charges and the vibrations at Γ, at 0 K", "program": "dft", "known_error": "In our tests of r²SCAN on three crystals like wurtzite, d₃₃ was 2 to 20% from the measured one, and a soft crystal's coefficients, or those whose electrons' and atoms' parts largely cancel, can be much further off."}, "notes": ["The coefficients are the independent ones of one domain, in Voigt's notation, with x along a and y in the plane of a and b. e is for a held strain, and d for a free crystal. Both change sign in the inverted crystal.", "The remaining notes are on the crystal's structure and ground state.", "r²SCAN puts Cu's and Ag's filled d levels too high, so such a compound's gap is typically 0.6 to 1.1 eV too narrow, and can close."], "structure": {"cell": {"a": 7.747, "c": 9.223}, "sites": [["Cu", "9b", 0.1639, 0.8361, 0], ["V", "3a", 0, 0, 0.169], ["Se", "3a", 0, 0, 0.4227], ["S", "9b", 0.1788, 0.8212, 0.7544]], "relaxed_in": "r²SCAN", "starting_structure": "a guess, made by putting other elements into another crystal's structure, and relaxing or resizing it with learned potentials"}, "values": {"largest_longitudinal_e_C_per_m2": 0.13, "largest_longitudinal_d_pC_per_N": 3.0, "largest_shear_d_pC_per_N": 5.3, "size_of_hydrostatic_d_pC_per_N": 0.3, "largest_longitudinal_g_mV_m_per_N": 45.7, "largest_thickness_coupling_k2_percent": 0.4, "largest_shear_thickness_coupling_k2_percent": 0.9, "largest_clamped_film_e31f_C_per_m2": 0.15, "largest_harvesting_figure_GPa": 0.36, "e_C_per_m2": {"e15": -0.06, "e22": -0.1, "e31": -0.06, "e33": 0.09}, "d_pC_per_N": {"d15": -2.7, "d22": -2.3, "d31": -1.3, "d33": 2.3}, "elastic_constants_GPa": {"C11": 77.8, "C12": 25.1, "C13": 31.6, "C33": 75.3, "C44": 33.0, "C14": 7.2}}, "ground_state": {"method": "r²SCAN", "program": "dft", "energy_above_hull_meV_per_atom": 0, "magnetic_order": "none"}, "notes_on_the_results": {"notes": ["The longitudinal e is largest in size along (x, y, z) = (0.00, 0.95, 0.32), at −0.13 C/m². Of that, +0.18 comes from the electrons with the atoms held, and −0.31 from the atoms' shifts, to which the vibration at 446 cm⁻¹ (49% V and 48% S, by kinetic energy) gives −0.18.", "A plate's most nearly longitudinal thickness vibration has a coupling k² of up to 0.4%, with the plate's normal along (x, y, z) = (0.00, 0.95, 0.31). Along it, the static permittivity with the cell held is 7.4, and the stiffness against stretching is 74 GPa. A shear thickness vibration's k² is up to 0.9%, with the normal along a. Its motion is along (x, y, z) = (0.00, 0.84, −0.54), with an e of 0.12 C/m² in size and a stiffness at zero field of 21.8 GPa. The static permittivity along that normal is 7.4.", "In a film that its substrate holds in the plane, the transverse coefficient e₃₁,f, which is the charge on its faces for a stretch in the plane, is up to 0.15 C/m² in size, with the film's normal along (x, y, z) = (0.00, −1.00, 0.03). With that normal, e₃₁,f is −0.15 C/m² for a stretch along (x, y, z) = (1.00, 0.00, 0.00), against −0.04 for one across that. Of the −0.15, +0.19 comes from the electrons with the atoms held, and −0.34 from the atoms' shifts, to which the vibration at 446 cm⁻¹ (49% V and 48% S, by kinetic energy) gives −0.22. The harvesting figure e₃₁,f²/ε is up to 0.36 GPa, with the normal along (x, y, z) = (0.00, −1.00, 0.03), where the film's relative permittivity is 7.5.", "In size, the largest longitudinal d is 3.0 pC/N, along (x, y, z) = (0.00, 0.95, 0.32). The largest voltage coefficient g of a plate with electrodes on its faces, which is d over the free crystal's permittivity, both along its normal, is 45.7 mV m/N, along (x, y, z) = (0.00, 0.95, 0.32). The largest shear coefficient of any cut is 5.3 pC/N in size, with the field along a, and the shear in a plane that contains the field. The hydrostatic coefficient, which is the polarisation that an equal pressure on all sides gives, is 0.3 pC/N in size. For a field along the polar axis, in whichever sense gives the larger result, the least of the three principal strain coefficients is −1.3 pC/N."]}, "run_times": {"this_property": ["r²SCAN DFPT Γ-point phonons, permittivity and Born charges with their ground state (8 atoms, 128 k-points, further k-points of its own for the field's response): 34 s on 16 vCPUs (AMD EPYC).", "r²SCAN single point with Berry-phase polarisation, 5 runs (8 atoms, 6×6×6 k-mesh): 20 to 26 s each on 4 vCPUs (AMD EPYC), summing to 1.9 min.", "Together these used 17 vCPU-minutes."]}}